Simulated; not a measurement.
{"formula": "Sr2Pd4In3Sn", "space_group": "P-4m2", "property": "optical response and colour of a metal", "method": {"name": "r²SCAN", "program": "dft", "known_error": "In our tests on 21 metals, its reflectance near 633 nm missed the measured one by 4 percentage points in the median, but by 19 to 28 in copper, TiN and AuAl₂, and in an earlier test by 38 in VN."}, "notes": ["The spectrum is that of independent particles, without local fields or spin–orbit coupling. The free electrons' damping isn't calculated, but taken as 0.1 eV. The transitions between bands are smeared by 0.1 eV, and their lifetimes, which would smooth peaks and dips, are left out.", "A reflectance is a flat surface's at normal incidence, and the colour is that of its mirror reflection in daylight. They and ε are means over polarisations. The film is free-standing and has that mean ε, and the sunlight is AM1.5G. The sphere is far smaller than the wavelength, and a value for a range is a mean over photon energy.", "The lowest plasmon is taken as the first energy at which ε₁ rises through zero with an ε₂ under 2, or under 5 if that zero is sharp. The strongest peak of energy loss can lie far higher. Over 8 eV ε₁ often grazes zero, so the plasmon can be many eV wide, and another zero could have counted. Its energy hasn't been tested against measurement."], "structure": {"cell": {"a": 4.739, "c": 10.443}, "sites": [["Sr", "2g", 0, 0.5, 0.2387], ["Pd", "1a", 0, 0, 0], ["Pd", "1b", 0.5, 0.5, 0], ["Pd", "2g", 0, 0.5, 0.6256], ["In", "1c", 0.5, 0.5, 0.5], ["In", "2g", 0, 0.5, 0.8804], ["Sn", "1d", 0, 0, 0.5]], "relaxed_in": "r²SCAN", "starting_structure": "a calculated one from the Alexandria database"}, "values": {"unscreened_plasma_energy_of_free_electrons_eV": 4.62, "least_unscreened_plasma_energy_over_polarisations_eV": 3.37, "polarisation_of_plasmon_and_onset": "across c", "lowest_plasmon_eV": 10.51, "interband_onset_eV": null, "reflectance_percent": {"450 nm": 49, "550 nm": 72, "633 nm": 76, "650 nm": 76}, "permittivity_at_633_nm": {"ε1": -13, "ε2": 9.1}, "interband_ε2": {"0.5 eV": 89, "0.75 eV": 54, "1 eV": 43, "1.25 eV": 25, "1.5 eV": 20, "2 eV": 8.3, "3 eV": 4.9, "5 eV": 5.1}, "plasmonic_quality_−ε1/ε2_at_633_nm": 1.5, "colour_CIELAB": {"L*": 88, "a*": -4, "b*": 17, "C*": 18}, "sunlight_absorbed_by_an_opaque_piece_percent": 28, "daylight_through_a_10_nm_film_percent": 44, "width_of_hyperbolic_range_eV": 0.0, "absorption_of_a_small_sphere_in_water_um2_per_um3": {"400 to 700 nm": 37, "700 to 1350 nm": 3.8}, "mean_interband_ε2_from_800_to_2500_nm": 42}, "ground_state": {"method": "r²SCAN", "program": "dft", "energy_above_hull_meV_per_atom": 27, "magnetic_order": "none"}, "notes_on_the_results": {"notes": ["The free electrons' plasma energy is 4.62 eV (5.1 across c and 3.4 along c). The plasmon is given for light polarised across c, where the crystal conducts best. That polarisation's ε₁ first rises through zero at 4.12 eV, but with an ε₂ of 4.2 that is too damped to count as a plasmon. With such a loss a zero counts only if its width is under a fifth of its energy, and this one's width is 2.85 eV. The lowest zero that is sharp, or has little loss, is the plasmon at 10.51 eV.", "Up to 8 eV, the mean ε₂ of the transitions between bands has a local peak of 5.8 at 4.7 eV. For light polarised across c, the ε₂ of the transitions between bands is already over 1 at 0.3 eV, the lowest energy that is looked at, so no onset is given. A clear window, in which it stays under 1 just above the plasmon, is looked for only where the plasmon lies under 5 eV.", "At 633 nm, depending on the polarisation, it reflects 77% across c and 74% along c, a contrast of 3 points.", "Between 0.5 and 5 eV, a small sphere of it in water absorbs with its most prominent peak at 2.67 eV, where its cross-section for each volume is 65 μm² per μm³ and ε is −3.9 + 4.2i for the polarisation that absorbs most. The sphere's plasmon needs ε₁ near −3.5 and a small ε₂.", "From 3.54 eV to 4.12 eV, ε₁ is negative for one polarisation and positive for another, and that is the widest of several such stretches. But to count as hyperbolic it has to be larger in size than ε₂ in both, and no such range is 0.05 eV wide. Within that stretch it comes nearest at 3.84 eV, where ε is −0.81 + 4.2i across c and 0.90 + 4.8i along c."]}, "run_times": {"this_property": ["r²SCAN single point with independent-particle optics (10 atoms, 294 k-points, 147-point k-mesh for the optics, 172 bands, k·p interpolation between the k-points): 2.4 min on 4 vCPUs (AMD EPYC)."]}}